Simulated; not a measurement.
{"step": "CH3NCH(O)O* → CH3N* + HCOO*", "face": "Cu(111)", "about": "Part of a network of reactions for the thermal atomic layer deposition of Cu on itself. The slab was cut from the crystal at rev-vdW-DF2's lattice (a = 3.608 Å), and is 6.2 Å thick, with its lowest 50% of atoms held. In rev-vdW-DF2's tests of this slab with Cl, CO and an adatom, a finer k-mesh than the energies' moved an energy of adsorption by up to 0.02 eV (1.4%), a wider cell (where the site was the same) by 0.03 eV (2.2%), and more held layers by 0.04 eV (3.0%), where the percentages are of those energies' mean size.", "method": "Plane-wave PAW DFT in our DFT code. rev-vdW-DF2 made the structures and vibrations, from starts that learned potentials proposed, and r²SCAN+rVV10, optB88-vdW and RPBE are single points on those structures. optB88-vdW is close kin to rev-vdW-DF2, so their agreement shows little, and RPBE has no dispersion, so it binds large fragments too weakly. A star marks what is adsorbed. Each fragment is alone in its cell on a clean face, where a film that grows is crowded and rough. Energies are electronic, with no zero-point energy unless they say so. The slab is Cu64, with its lowest 32 atoms held, in a cell of 0.90 nm² by 22.5 Å, with a dipole correction. Its k-mesh is 2×2 shifted for structures and 4×4 shifted for energies, which are extrapolated from a Gaussian smearing of 0.2 eV. Each energy had a search for lower electronic states. rev-vdW-DF2's also tested for a magnet, and the other methods have spin only where it found one. Wavenumbers are with the slab held still, so by the reduced mass the stretch of a bond to one of its atoms is too low, by up to about half where that atom is much the lighter. Reactants and products are each at their lowest found, and apart, from runs that aren't among those timed here. Atoms count as bonded within 1.22 times the sum of their covalent radii plus 0.1 Å, and hollows of different stacking aren't told apart.", "search": "The learned potential PET-MAD began 18 scans and 40 guesses with the bonds half made, and refined the lowest, which it also tried at 24 other places. Another learned potential climbed from 32 copies of the lowest tops. DFT tried 3 of the lowest paths, and a lower one may exist. Moves between sites and conformers are taken to be faster than the step. One calculator jumped between all these structures, which is the likely cause of any warning on its trajectory's energy.", "known_errors": ["Against 15 barriers of small molecules on Ru, Rh, Ir and NiAl, derived from measurements (three are those of functionals that match molecular beams, one of them RPBE), the mean absolute error was 0.41 eV (46% of the mean size) in rev-vdW-DF2, 0.50 (55%) in r²SCAN+rVV10, 0.35 (39%) in optB88-vdW and 0.16 (18%) in RPBE. On average rev-vdW-DF2 put the 7 from the gas 0.56 eV (77%) too low, the 5 splittings on the surface 0.29 eV (31%) too low and the 3 recombinations 0.28 eV (22%) too high. In rev-vdW-DF2, 29 differences between them of over 0.2 eV (0.87 on average) were 58% off, and 86% had the right sign. So rev-vdW-DF2 missed our pass mark (0.2 eV and 25%, with differences under 50% off and 85% right in sign). RPBE met it. Trends between faces are barely tested. No measured case had a halogen, a precursor or a large ligand, or was on Mo or a silicide.", "A random 162 steps were searched again on PET-MAD alone, about three times as hard and from another seed. In rev-vdW-DF2 its top was over 0.1 eV lower (about 14% of a typical barrier) in 24, and that much higher in 11. Only 10 of the lower ones were converged saddles that lead to the products, and those were at most 0.5 eV lower.", "As a test of the program alone, VASP made r²SCAN+rVV10 single points on the same structures for 1099 steps of smaller fragments without spin. Its barriers differed from our DFT code's by a mean 0.004 eV (0.6% of their mean size), and by at most 0.03."], "outcome": "The top is a saddle that was converged on DFT's forces, with a negative curvature along its mode. DFT relaxations from its two sides gave the structures before and after it. Those could stop at 0.05 eV/Å, so either may be a shelf and no true minimum.", "top_above_the_reactants_eV": {"rev-vdW-DF2": 0.4, "r²SCAN+rVV10": 0.44, "optB88-vdW": 0.4, "RPBE": 0.31, "range": "0.13 eV, 34% of their mean size (0.04 eV without RPBE)"}, "reaction_energy_eV": {"rev-vdW-DF2": -1.12, "r²SCAN+rVV10": -1.04, "optB88-vdW": -1.14, "RPBE": -1.49, "range": "0.45 eV, 38% of their mean size (0.10 eV without RPBE)", "signs": "agree"}, "rates": {"about": "By transition-state theory, at kT/h over the highest in free energy of the top and the two sides, with no tunnelling, diffusion or count of equivalent paths. Where two fragments meet, a constant is per site, and is to be multiplied by both coverages. The adsorbate's atoms vibrate harmonically on a rigid slab, with imaginary modes and those under 50 cm⁻¹ raised to that, which understates the entropy of what is loosely bound.", "°C": [200, 300, 400], "forward": {"rev-vdW-DF2_zero_point_change_to_the_top_eV": -0.05, "rev-vdW-DF2_prefactor_over_the_top_at_300_°C_per_s": "1.4e+13", "log10_rate_constant_per_s": {"rev-vdW-DF2": [9.3, 10.0, 10.5], "r²SCAN+rVV10": [8.9, 9.7, 10.2], "optB88-vdW": [9.3, 10.0, 10.5], "RPBE": [10.3, 10.8, 11.2], "range": [1.4, 1.1, 1.0], "range_without_RPBE": [0.4, 0.3, 0.3]}}, "backward": {"rev-vdW-DF2_zero_point_change_to_the_top_eV": -0.04, "rev-vdW-DF2_prefactor_over_the_top_at_300_°C_per_s": "8.5e+11", "log10_rate_constant_per_s": {"rev-vdW-DF2": [-3.9, -1.1, 0.8], "r²SCAN+rVV10": [-3.5, -0.8, 1.1], "optB88-vdW": [-4.1, -1.3, 0.6], "RPBE": [-6.9, -3.6, -1.3], "range": [3.4, 2.8, 2.4], "range_without_RPBE": [0.6, 0.5, 0.5]}}}, "in_rev-vdW-DF2": {"apart": {"CH3NCH(O)O*": "N to 2 Cu; C to 1 Cu; O to 3 Cu (×2)", "CH3N*": "N to 3 Cu", "HCOO*": "O to 1 Cu (×2)"}, "along_the_path": {"before": {"eV_against_the_top_on_the_structures_mesh": -0.34, "parting_N5–C6_Å": 1.5, "bonded": "N to 2 Cu; O to 2 Cu; O to 1 Cu"}, "top": {"eV_against_the_top_on_the_structures_mesh": 0.0, "parting_N5–C6_Å": 1.92, "bonded": "N to 3 Cu; O to 2 Cu; O to 1 Cu"}, "after": {"eV_against_the_top_on_the_structures_mesh": -1.56, "parting_N5–C6_Å": 3.75, "bonded": "N to 3 Cu; O to 1 Cu (×2)"}}, "at_the_top": {"bonds_to_the_slab_Å": {"N5–Cu(s)": [1.93, 2.05, 2.31], "O8–Cu(s)": [2.0, 2.1], "O9–Cu(s)": [1.95]}, "own_bonds_Å": {"C1–H2": 1.1, "C1–H3": 1.11, "C1–H4": 1.1, "C1–N5": 1.47, "C6–H7": 1.11, "C6–O8": 1.36, "C6–O9": 1.29}, "bader_charge_e": -1.4, "bader_charges_e": {"C1": 0.31, "H2": -0.0, "H3": 0.02, "H4": 0.01, "N5": -0.96, "C6": 1.41, "H7": 0.05, "O8": -1.09, "O9": -1.13}, "work_function_eV": {"clean": 5.02, "with_it": 4.89}, "d_band_centre_of_the_bonded_atoms_when_clean_eV": -2.44, "largest_move_of_a_slab_atom_Å": 0.19, "wavenumbers_cm-1": "430i 87 94 120 187 223 235 292 322 358 433 491 691 958 988 1044 1068 1102 1257 1289 1374 1412 1419 2862 2897 2911 2939", "structure_Å": "C1 0.00 0.00 2.64; H2 0.61 0.88 2.38; H3 -0.74 0.34 3.39; H4 0.66 -0.74 3.13; N5 -0.70 -0.59 1.49; C6 -1.64 -2.11 2.22; H7 -1.34 -1.95 3.27; O8 -0.97 -3.14 1.63; O9 -2.89 -1.91 1.95; Cu(s) 0.88 0.24 0.04; Cu(s) -1.70 0.32 0.12; Cu(s) -0.23 -1.98 0.06; Cu(s) -1.69 -4.19 0.09; Cu(s) -3.10 -1.95 0.01"}}, "run_times": ["a search for a fragment's poses with the learned potential PET-MAD (73 atoms): 681 s on 16 vCPUs (AMD EPYC).", "a search for a step's saddles with the learned potential PET-MAD (73 atoms): 358 s on 16 vCPUs (AMD EPYC).", "rev-vdW-DF2 search for a saddle and its ends in our DFT code, with the learned potential PET-MAD choosing the steps, 2 runs (73 atoms): 791 to 1,023 s each on 16 vCPUs (Intel Xeon).", "rev-vdW-DF2 relaxation of a slab in our DFT code (64 atoms): 33 s on 16 vCPUs (AMD EPYC).", "rev-vdW-DF2 single point on a slab in our DFT code, with a search for lower electronic states, 3 runs (64 to 73 atoms): 61 to 339 s each on 16 vCPUs (AMD EPYC, Intel Xeon).", "r²SCAN+rVV10 single point on a slab in our DFT code, with a search for lower electronic states, 2 runs (64 to 73 atoms): 156 to 382 s each on 16 vCPUs (AMD EPYC, Intel Xeon).", "optB88-vdW single point on a slab in our DFT code, with a search for lower electronic states, 2 runs (64 to 73 atoms): 51 to 238 s each on 16 vCPUs (AMD EPYC, Intel Xeon).", "RPBE single point on a slab in our DFT code, with a search for lower electronic states, 2 runs (64 to 73 atoms): 42 to 104 s each on 16 vCPUs (AMD EPYC, Intel Xeon).", "searches for saddles and their ends with a learned potential, and not DFT (73 atoms): 15 s on one shared H100.", "rev-vdW-DF2 force constants of an adsorbate by finite differences in our DFT code, 2 runs (73 atoms): 372 to 446 s each on 16 vCPUs (AMD EPYC)."]}